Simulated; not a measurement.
{"formula": "K5PdO2I", "space_group": "P4/mmm", "property": "band gap", "method": {"name": "HSE06, without phonons or spin–orbit coupling, but for the values that name the coupling", "program": "dft", "known_error": "We have no test on such crystals, and in our tests on nine compounds of Pd, Pt or Ir without moments, none an oxide, fluoride or chloride, HSE06 missed the measured gap by 0.3 eV on average, either way."}, "notes": ["The change that spin–orbit coupling makes to the gap is from HSE06 made self-consistent with it."], "structure": {"cell": {"a": 5.258, "c": 9.185}, "sites": [["K", "1a", 0, 0, 0], ["K", "4i", 0, 0.5, 0.2921], ["Pd", "1b", 0, 0, 0.5], ["O", "2g", 0, 0, 0.2752], ["I", "1c", 0.5, 0.5, 0]], "relaxed_in": "r²SCAN+rVV10", "starting_structure": "a calculated one from the Alexandria database"}, "values": {"band_gap_eV": 1.62, "gap_type": "indirect", "valence_top_at": "Z", "conduction_bottom_at": "X", "least_direct_gap_eV": 1.71, "least_direct_gap_at": "X", "band_gap_with_spin_orbit_eV": 1.55, "least_direct_gap_with_spin_orbit_eV": 1.67}, "ground_state": {"method": "r²SCAN+rVV10", "program": "dft", "energy_above_hull_meV_per_atom": 47, "band_gap_eV": 0.67, "band_gap_with_spin_orbit_eV": 0.61, "magnetic_order": "none"}, "run_times": {"this_property": ["HSE06 single point with band energies, 2 runs (9 atoms): 8 s (18 k-points, bands at 2 k-points) and 36 s (75 k-points, bands at 5 k-points) on 16 vCPUs (Intel Xeon).", "HSE06+SOC single point with band energies (9 atoms, 18 k-points, bands at 2 k-points): 69 s on 16 vCPUs (Intel Xeon).", "Together these used 30 vCPU-minutes."]}}